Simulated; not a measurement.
{"formula": "BaSn2As2", "space_group": "R-3m", "property": "relaxed structure and formation energy", "method": {"name": "r²SCAN+rVV10", "program": "dft", "known_error": "On layered crystals in our tests, it missed measured formation enthalpies by 0.08 eV per atom and volumes by 1.9% on average. Its competing phases and elements may have used one too. Put on one zero, their energies agreed within 0.13 meV per atom in nine of ten, but about one magnetic run in fifty ended in another state."}, "notes": ["A learned potential took the relaxation's first steps, and DFT finished it. No distortion of lower symmetry was looked for, except any that an order of spins or orbitals brings, so the crystal may be unstable against one.", "The values with spin–orbit coupling rest on a further run, with no atom moved. All the others leave it out.", "The hull is built from a list of measured and predicted phases of these elements, in the same method. Most of those were relaxed by a learned potential and then loosely by DFT, which in a few left the potential's cell as it was.", "The formation energy is relative to bcc Ba, grey Sn and grey As.", "Its two gaps alone don't show whether spin–orbit coupling has inverted the bands."], "caution": "Some of these results are doubtful; see the notes after them.", "structure": {"cell": {"a": 4.289, "c": 27.506}, "sites": [["Ba", "3a", 0, 0, 0], ["Sn", "6c", 0, 0, 0.2076], ["As", "6c", 0, 0, 0.4109]], "relaxed_in": "r²SCAN+rVV10", "before_relaxation": {"source": "a calculated one from the Alexandria database", "space_group": "R-3m", "cell": {"a": 4.347, "c": 27.965}, "sites": [["Ba", "3a", 0, 0, 0], ["Sn", "6c", 0, 0, 0.2085], ["As", "6c", 0, 0, 0.4102]]}}, "values": {"formation_energy_eV_per_atom": -0.662, "energy_above_hull_meV_per_atom": 0, "cohesive_energy_eV_per_atom": 3.72, "band_gap_eV": 0.0, "states_at_fermi_level_per_eV_per_atom": 0.009, "unenhanced_sommerfeld_coefficient_mJ_per_K2_per_mol_of_atoms": 0.02, "density_g_per_cm3": 5.96, "volume_Å3_per_atom": 29.21, "magnetic_order": "none", "formation_energy_with_spin_orbit_eV_per_atom": -0.658, "band_gap_with_spin_orbit_eV": 0.05, "dimensions_of_bonding": 2, "is_polar": false, "nearest_neighbours_Å": {"Sn–As": 2.81, "Ba–As": 3.27}, "neighbours": {"Ba": "6 As at 3.27 Å [BaAs₆ octahedron, angles 82 to 98°]", "Sn": "3 As at 2.81 Å and 3 Sn at 3.35 Å", "As": "3 Sn at 2.81 Å and 3 Ba at 3.27 Å"}, "lowest_mixture_of_other_formulas": [{"formula": "Ba3Sn2As4", "space_group": "P2_1/c", "share_of_atoms": 0.6, "formation_energy_eV_per_atom": -1.022, "structure_is_from": "the Materials Project"}, {"formula": "Sn4As3", "space_group": "R-3m", "share_of_atoms": 0.311, "formation_energy_eV_per_atom": -0.087, "structure_is_from": "the Materials Project"}, {"formula": "Sn", "share_of_atoms": 0.089}], "energy_above_that_mixture_meV_per_atom": -21}, "notes_on_the_results": {"notes": ["The states at the Fermi level are averaged over about 0.1 eV. The mesh of k-points doesn't resolve so few, so they and the Sommerfeld coefficient are only rough.", "Through its 6 As, Ba shares edges with 6 Ba and 6 Sn, and corners with 6 Sn. Through its 3 As, Sn shares edges with 3 Ba, and corners with 3 Ba and 6 Sn (Sn–As–Sn 100°).", "The strongest bonds, judged by their lengths, form layers, and the shortest contact between those is Sn–Sn at 3.35 Å.", "Learned potentials relaxed some other structures of this formula and put them higher, and DFT didn't calculate them, so one may still be lower. The nearest is in space group P4_2mc, and is estimated to lie about 50 meV per atom higher.", "The relaxed crystal is itself among the listed phases, one built by analogy with a form of SrSn₂As₂.", "No moments survive from a start with parallel spins.", "Any gap is under 0.05 eV, as the valence and conduction bands touch or nearly do. They are at most 0.01 eV apart.", "Its bands, in r²SCAN+rVV10, touch or overlap only slightly, and that functional can close a real gap."]}, "run_times": {"relaxation_and_ground_state": ["The learned potential PET-MAD, first guess at the structure, which DFT may not use (5 atoms): 13 s on 4 vCPUs (Intel Xeon).", "r²SCAN+rVV10 single point, 3 runs (5 atoms): from 11 s (81 k-points, spin-polarised) to 16 s (256 k-points, spin-polarised, light settings) on 4 vCPUs (AMD EPYC), summing to 39 s.", "r²SCAN+rVV10 relaxation, 2 runs (5 atoms): 8 s (722 k-points, 4 steps) and 10 s (338 k-points, 6 steps) on 16 vCPUs (AMD EPYC).", "r²SCAN+rVV10 single point with band energies, 3 runs (5 atoms, 392 k-points): from 10 s (bands at 9 k-points) to 29 s (bands at 156 k-points) on 4 vCPUs (AMD EPYC), summing to 49 s.", "r²SCAN+rVV10 single point with band energies (5 atoms, 392 k-points, bands at 540 k-points): 14 s on 16 vCPUs (AMD EPYC).", "r²SCAN+rVV10 single point with density of states (5 atoms, 196 k-points, 1,568-point k-mesh for the density of states): 17 s on 4 vCPUs (AMD EPYC).", "r²SCAN+rVV10+SOC single point with density of states (5 atoms, 196 k-points, 1,568-point k-mesh for the density of states): 38 s on 16 vCPUs (AMD EPYC).", "r²SCAN+rVV10+SOC single point with band energies, 2 runs (5 atoms, 196 k-points): 8 s (bands at 8 k-points) and 15 s (with a search for the band edges over many further k-points) on 16 vCPUs.", "Together these used 33 vCPU-minutes."]}}